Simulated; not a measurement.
{"material": "amorphous SiO₂/largely crystalline HfO₂ with an oxide layer of 75% Zr and 25% Ta", "family": "dipole layers between amorphous silica and largely crystalline hafnia", "design": {"dopant": "Zr", "codopant": "Ta", "share": 25}, "added_cations_1e14_per_cm2": {"Ta": 1.81, "Zr": 5.44}, "method": "Learned potentials made this structure. NEP89 quenched the two films, and PET-MAD relaxed them, and then, with every mass set to 25 u, melted the middle of the stack at 5000 K, held it at 3200 K for 4.5 ps, cooled it to 1400 K in 9 ps and then to 100 K, and relaxed it. r²SCAN at 500 eV (PAW, Γ point, dipole correction) then relaxed it for up to 12 steps, towards 0.12 eV/Å. Atoms tagged 0 stayed where the potentials put them, and those tagged 2 moved as one body. The undoped stacks' and crystalline oxides' values were calculated beforehand in the DFT code, with the same PAW files. A threshold shift is the vacuum step of a blank, which is the same stack with a layer of HfO₂, less this stack's.", "check_against_measurements": "This method missed its check: for six elements, differences between mean shifts were 0.32 V off, where 0.25 was allowed and predicting no change gives 0.44. That supports a large change's direction, and not its size. The other quantities are unchecked. No measured shift was compared for Zr.", "limits": "There is no silicon channel, gate metal or fixed charge, and the layer was put at the interface by hand. The potentials have no explicit long-range electrostatics. PET-MAD's energies favour large dipoles more than r²SCAN's do, so it probably exaggerates differences between layers. The slab's free faces can set its gap. The melt's height is fixed by an assumed volume for each oxide, which the added thickness mostly repeats.", "note": "This is one small glass. Its step scatters from glass to glass by 0.6 to 1.2 V, depending on the layer, so only the mean of many is a prediction. A state's shares are as the DFT code divides it among the atoms, and another division would give other shares.", "zero_of_the_shifts": "The blank only adds HfO₂ to HfO₂, which should shift nothing, yet its vacuum step lies 0.26 ± 0.05 V from that of the stack with no layer, for an unknown cause. So the zero of these shifts is unsure by about that much, and those from the blank were mostly more negative than the measured ones. This layer's mean shift is negative from the blank and positive from the stack with no layer, so the calculation doesn't show which way it moves a threshold.", "threshold_shift_of_all_cells_V": {"mean": -0.126, "standard_error": 0.059, "cells": 127, "mean_from_the_stack_with_no_layer": 0.139}, "r2SCAN": {"vacuum_step_hafnia_less_silica_eV": -2.156, "slab_gap_eV": 4.016, "highest_filled_state_shares": {"O": 0.94, "Si": 0.0, "Hf": 0.03, "Zr": 0.02, "Ta": 0.0}, "lowest_empty_state_shares": {"O": 0.39, "Si": 0.0, "Hf": 0.6, "Zr": 0.0, "Ta": 0.0}, "threshold_shift_V": 1.102, "largest_force_left_eV_per_angstrom": 0.089, "dopants": {"Ta": {"effective_coordination_number": 4.56, "oxygen_bond_angstrom": 1.927, "share_of_its_oxygens_on_Si": 0.18, "share_of_its_oxygens_on_Hf": 0.27}, "Zr": {"effective_coordination_number": 5.54, "oxygen_bond_angstrom": 2.109, "share_of_its_oxygens_on_Si": 0.26, "share_of_its_oxygens_on_Hf": 0.48}}, "Si_O_Si_bridges": 44, "oxygens_on_one_Si": 8, "O_O_bonds": 0}, "structure_from_the_learned_potentials": {"cell_angstrom": [10.5, 10.5, 29.0], "elements": "O Si O O O Si Si Si Si O O Si O O Si O O Si O O O Si O O O O O Si Si Si O O O O O Si O Si O Si O O O Si Si O O O Si Si O O Si O Si O O O O O O Si O O Si O O O O O O Si Hf O O Hf O Hf O Hf O O Hf O Hf O O O O O Hf Hf Hf O O Hf O O O Hf O Hf O Hf O O O O Hf Hf Hf Hf O Hf O O O Hf O O O O O Hf O Hf O O O O Hf O O O O Hf O O O O O Hf O O Zr Zr Ta Ta O O O O O O Zr O O O Zr O O O O O Zr O O O Zr", "tags": "0001011010000111101011011110001101000101110000011001111010000110010101112222112111222211111122212211222211112211122221122121221111122111212222111111111111111111111111111", "positions_angstrom": [[9.705, 2.914, 5.192], [5.353, 4.503, 6.603], [2.316, 9.972, 5.717], [6.167, 3.865, 10.528], [0.91, 6.389, 7.533], [9.367, 4.423, 13.868], [3.508, 9.849, 11.086], [0.956, 6.766, 5.934], [1.904, 7.323, 11.428], [6.154, 0.969, 7.799], [7.594, 1.298, 5.631], [10.492, 2.656, 8.343], [0.578, 3.699, 7.247], [7.529, 9.116, 9.788], [4.987, 2.796, 10.822], [1.546, 7.336, 9.852], [2.204, 10.313, 10.215], [9.18, 1.547, 5.969], [3.133, 8.357, 11.636], [6.654, 5.392, 6.224], [1.158, 3.605, 11.594], [10.407, 7.229, 13.655], [1.204, 1.643, 8.721], [1.076, 7.815, 14.664], [8.02, 5.034, 14.515], [2.482, 3.577, 16.667], [9.145, 3.846, 12.347], [7.882, 5.614, 7.229], [3.874, 9.891, 6.254], [2.011, 6.292, 8.719], [9.087, 7.503, 10.349], [4.806, 10.025, 10.087], [5.508, 2.968, 6.086], [2.471, 5.868, 11.845], [10.183, 0.298, 5.62], [0.75, 9.684, 6.183], [4.953, 0.424, 5.551], [7.688, 7.492, 9.458], [9.308, 1.839, 7.568], [2.378, 4.47, 11.039], [10.095, 10.137, 9.9], [3.7, 3.619, 11.315], [0.666, 5.363, 5.111], [6.073, 1.426, 6.233], [3.725, 6.947, 6.416], [9.153, 5.271, 6.385], [5.13, 4.514, 8.224], [2.193, 4.849, 9.446], [10.168, 3.022, 11.393], [10.303, 4.247, 5.926], [4.221, 5.457, 5.959], [9.881, 3.154, 9.78], [0.988, 0.063, 9.175], [9.063, 9.668, 12.146], [6.336, 4.862, 9.311], [3.804, 10.355, 7.818], [10.151, 1.514, 11.95], [2.442, 7.147, 5.48], [4.506, 8.368, 6.179], [0.769, 9.697, 7.816], [0.193, 8.203, 5.717], [9.015, 9.163, 10.606], [5.596, 1.883, 11.989], [7.91, 7.113, 7.88], [4.909, 0.551, 8.768], [0.531, 7.661, 12.211], [7.689, 4.542, 8.451], [4.552, 1.962, 9.499], [3.37, 6.848, 8.012], [3.797, 0.053, 12.554], [6.512, 6.409, 9.867], [10.082, 0.221, 12.928], [0.877, 6.504, 23.451], [0.869, 2.502, 21.883], [0.877, 5.027, 22.067], [4.375, 1.25, 23.463], [9.521, 6.291, 19.83], [2.59, 9.983, 18.468], [2.627, 5.353, 23.883], [0.793, 2.2, 19.65], [4.632, 3.514, 18.104], [8.949, 7.709, 14.238], [6.125, 3.913, 22.357], [6.127, 0.102, 23.889], [0.874, 1.247, 23.463], [7.873, 10.28, 22.069], [2.13, 9.27, 16.53], [2.548, 3.586, 19.858], [2.791, 8.873, 20.181], [4.098, 0.868, 17.946], [6.199, 4.881, 18.627], [4.272, 2.24, 19.695], [7.876, 6.503, 23.454], [4.372, 7.75, 21.875], [0.875, 10.282, 22.061], [9.533, 4.915, 18.276], [2.624, 2.544, 23.837], [7.87, 2.503, 21.877], [9.456, 1.056, 19.728], [9.763, 9.884, 18.367], [6.128, 7.793, 23.831], [7.874, 1.251, 23.461], [4.376, 10.278, 22.074], [2.625, 3.911, 22.361], [9.654, 3.616, 20.229], [6.182, 1.172, 19.578], [0.951, 0.665, 18.167], [0.12, 3.14, 17.902], [6.125, 9.165, 22.359], [9.624, 9.168, 22.347], [5.994, 10.13, 18.269], [2.876, 4.949, 18.076], [1.906, 1.241, 15.48], [4.376, 6.498, 23.458], [2.619, 7.796, 23.828], [9.618, 2.547, 23.839], [7.871, 7.753, 21.868], [0.912, 7.133, 19.931], [6.211, 6.322, 20.102], [9.626, 5.358, 23.881], [4.374, 5.027, 22.068], [6.101, 3.633, 20.259], [9.626, 7.798, 23.818], [4.442, 7.464, 19.81], [4.372, 2.499, 21.878], [2.624, 9.164, 22.353], [3.976, 8.081, 14.766], [9.757, 5.982, 16.518], [2.604, 1.069, 19.964], [6.019, 8.883, 20.207], [7.847, 7.6, 19.763], [9.626, 0.103, 23.879], [6.126, 5.351, 23.882], [7.698, 6.227, 18.003], [4.461, 8.682, 18.001], [7.918, 2.331, 19.808], [2.621, 0.101, 23.882], [4.631, 6.118, 18.186], [7.875, 5.03, 22.066], [0.878, 7.752, 21.864], [6.122, 2.544, 23.832], [9.623, 3.915, 22.362], [7.794, 9.217, 18.479], [9.62, 8.808, 20.235], [8.031, 10.02, 15.592], [3.71, 2.076, 16.172], [4.718, 7.361, 16.257], [5.237, 0.984, 13.638], [0.921, 8.48, 18.469], [6.786, 0.088, 13.994], [2.816, 6.564, 16.671], [2.763, 6.292, 19.949], [7.833, 3.626, 18.25], [4.149, 0.231, 15.099], [7.89, 6.613, 15.728], [9.492, 0.522, 14.429], [6.638, 0.48, 16.68], [9.57, 8.705, 16.656], [2.472, 9.661, 14.573], [9.162, 0.769, 16.925], [10.469, 5.615, 13.712], [5.816, 5.911, 15.884], [0.966, 5.754, 18.31], [4.946, 2.554, 14.68], [0.865, 7.408, 16.626], [9.986, 3.298, 14.877], [1.072, 10.165, 13.209], [6.595, 8.312, 16.058], [0.129, 1.949, 16.125]]}, "structure_after_r2SCAN": {"cell_angstrom": [10.5, 10.5, 29.0], "elements": "O Si O O O Si Si Si Si O O Si O O Si O O Si O O O Si O O O O O Si Si Si O O O O O Si O Si O Si O O O Si Si O O O Si Si O O Si O Si O O O O O O Si O O Si O O O O O O Si Hf O O Hf O Hf O Hf O O Hf O Hf O O O O O Hf Hf Hf O O Hf O O O Hf O Hf O Hf O O O O Hf Hf Hf Hf O Hf O O O Hf O O O O O Hf O Hf O O O O Hf O O O O Hf O O O O O Hf O O Zr Zr Ta Ta O O O O O O Zr O O O Zr O O O O O Zr O O O Zr", "tags": "0001011010000111101011011110001101000101110000011001111010000110010101112222112111222211111122212211222211112211122221122121221111122111212222111111111111111111111111111", "positions_angstrom": [[9.705, 2.914, 5.192], [5.353, 4.503, 6.603], [2.316, 9.972, 5.717], [6.137, 3.888, 10.524], [0.91, 6.389, 7.533], [9.295, 4.469, 13.754], [3.489, 9.847, 11.046], [0.956, 6.766, 5.934], [1.884, 7.342, 11.392], [6.154, 0.969, 7.799], [7.594, 1.298, 5.631], [10.492, 2.656, 8.343], [0.578, 3.699, 7.247], [7.5, 9.137, 9.722], [4.954, 2.818, 10.776], [1.56, 7.367, 9.818], [2.197, 10.303, 10.18], [9.18, 1.547, 5.969], [3.111, 8.37, 11.631], [6.654, 5.392, 6.224], [1.122, 3.622, 11.601], [10.306, 7.279, 13.502], [1.204, 1.643, 8.721], [0.975, 7.888, 14.495], [7.933, 5.055, 14.384], [2.391, 3.586, 16.45], [9.069, 3.904, 12.236], [7.882, 5.614, 7.229], [3.874, 9.891, 6.254], [2.011, 6.292, 8.719], [9.033, 7.513, 10.35], [4.81, 10.025, 10.085], [5.508, 2.968, 6.086], [2.43, 5.888, 11.845], [10.183, 0.298, 5.62], [0.75, 9.684, 6.183], [4.953, 0.424, 5.551], [7.652, 7.505, 9.438], [9.308, 1.839, 7.568], [2.349, 4.482, 11.047], [10.082, 10.138, 9.882], [3.67, 3.619, 11.315], [0.666, 5.363, 5.111], [6.073, 1.426, 6.233], [3.725, 6.947, 6.416], [9.153, 5.271, 6.385], [5.13, 4.514, 8.224], [2.175, 4.857, 9.457], [10.127, 3.079, 11.334], [10.303, 4.247, 5.926], [4.221, 5.457, 5.959], [9.873, 3.223, 9.732], [0.975, 0.065, 9.16], [8.989, 9.706, 12.086], [6.33, 4.873, 9.3], [3.804, 10.355, 7.818], [10.056, 1.564, 11.846], [2.442, 7.147, 5.48], [4.506, 8.368, 6.179], [0.769, 9.697, 7.816], [0.193, 8.203, 5.717], [8.971, 9.178, 10.552], [5.587, 1.863, 11.899], [7.91, 7.113, 7.88], [4.909, 0.551, 8.768], [0.47, 7.703, 12.083], [7.689, 4.542, 8.451], [4.514, 1.97, 9.469], [3.37, 6.848, 8.012], [3.746, 0.084, 12.5], [6.479, 6.426, 9.845], [10.035, 0.266, 12.8], [0.795, 6.462, 23.212], [0.786, 2.46, 21.644], [0.794, 4.986, 21.828], [4.292, 1.208, 23.224], [9.427, 6.269, 19.579], [2.512, 9.976, 18.253], [2.544, 5.312, 23.644], [0.717, 2.198, 19.426], [4.556, 3.486, 17.867], [8.84, 7.747, 14.069], [6.042, 3.872, 22.118], [6.044, 0.06, 23.651], [0.791, 1.205, 23.224], [7.79, 10.239, 21.83], [2.07, 9.281, 16.342], [2.479, 3.57, 19.631], [2.714, 8.847, 19.957], [4.029, 0.856, 17.76], [6.114, 4.856, 18.401], [4.198, 2.213, 19.47], [7.793, 6.461, 23.215], [4.289, 7.709, 21.637], [0.792, 10.24, 21.823], [9.453, 4.906, 18.025], [2.541, 2.502, 23.598], [7.788, 2.462, 21.638], [9.392, 1.042, 19.534], [9.692, 9.89, 18.18], [6.045, 7.752, 23.592], [7.792, 1.21, 23.222], [4.294, 10.237, 21.835], [2.542, 3.87, 22.122], [9.569, 3.599, 20.003], [6.12, 1.147, 19.347], [0.878, 0.67, 17.944], [0.045, 3.141, 17.695], [6.042, 9.123, 22.12], [9.542, 9.126, 22.108], [5.915, 10.111, 18.029], [2.789, 4.945, 17.839], [1.859, 1.248, 15.281], [4.293, 6.456, 23.219], [2.536, 7.754, 23.589], [9.535, 2.506, 23.6], [7.788, 7.711, 21.63], [0.824, 7.101, 19.698], [6.127, 6.289, 19.876], [9.544, 5.317, 23.642], [4.292, 4.985, 21.829], [6.016, 3.605, 20.023], [9.543, 7.757, 23.579], [4.358, 7.438, 19.572], [4.289, 2.458, 21.639], [2.541, 9.123, 22.114], [3.889, 8.129, 14.539], [9.664, 6.039, 16.32], [2.524, 1.052, 19.758], [5.93, 8.852, 19.97], [7.758, 7.575, 19.522], [9.544, 0.062, 23.64], [6.043, 5.31, 23.643], [7.585, 6.229, 17.764], [4.364, 8.67, 17.782], [7.844, 2.304, 19.568], [2.538, 0.06, 23.643], [4.559, 6.1, 17.941], [7.792, 4.989, 21.827], [0.795, 7.711, 21.626], [6.04, 2.503, 23.593], [9.541, 3.874, 22.123], [7.723, 9.217, 18.278], [9.541, 8.77, 20.012], [7.994, 10.057, 15.431], [3.663, 2.102, 16.002], [4.609, 7.394, 16.027], [5.231, 0.989, 13.543], [0.843, 8.481, 18.27], [6.782, 0.075, 13.833], [2.722, 6.573, 16.451], [2.686, 6.272, 19.713], [7.757, 3.624, 18.029], [4.124, 0.252, 14.998], [7.767, 6.656, 15.542], [9.495, 0.571, 14.321], [6.578, 0.52, 16.49], [9.504, 8.754, 16.459], [2.418, 9.729, 14.383], [9.072, 0.805, 16.779], [10.382, 5.671, 13.584], [5.699, 5.968, 15.598], [0.885, 5.738, 18.088], [4.943, 2.574, 14.562], [0.786, 7.428, 16.425], [9.927, 3.346, 14.745], [1.03, 10.216, 13.017], [6.486, 8.353, 15.923], [0.069, 1.932, 15.93]]}, "run_times": ["melt and quench of 2 cells with the learned potential PET-MAD, 64 runs (169 atoms): 3,575 to 5,745 s each on 4 vCPUs (AMD EPYC).", "r²SCAN relaxation, 128 runs (169 atoms): 101 to 1,097 s each on 16 vCPUs (AMD EPYC, Intel Xeon).", "HSE06 single point, 4 runs (169 atoms): 649 to 826 s each on 16 vCPUs (AMD EPYC, Intel Xeon)."]}